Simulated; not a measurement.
{"formula": "Rb6InBi3", "space_group": "P2_1/m", "property": "orbital make-up of the electronic states", "method": {"name": "r²SCAN+rVV10, with Löwdin's projections of the states", "program": "our DFT code", "known_error": "In our tests on 61 crystals, our DFT code and VASP agreed within 0.05 eV on a centre and 1 point on a share nine times in ten, but another choice of orbitals often changes a share by 10 to 60% of itself, and typically moves a centre by 0.1 eV, or by 0.3 for an early metal's d and 0.7 for a metal's p."}, "notes": ["Our DFT code projects the states on free atoms' orbitals, made orthogonal by Löwdin's method, and our own script averages over energy, so counts and shares are approximate.", "A shell's centre is the mean energy of the middle 80% of its filled states, over all its element's atoms, and its marks are the means around their 10% and 90% points. Its count includes its share of the bonds, so a formally empty shell has one too.", "Energies are from the valence-band top, and states are counted down to −17 eV. A shell may have gaps between its marks, so its centre is a mean and needn't be a level. Weight in a distant band can pull a mark far out, and the centre too.", "The shares of the highest filled and the lowest empty state are means over any states that are degenerate with them. Those within 0.3 eV can differ, since a flatter band nearby can outweigh that state.", "These states are calculated without spin–orbit coupling, which would split Bi 6p, In 5p and Rb 4p, and could mix or swap the make-up of the band edges.", "The remaining notes are on the crystal's structure and ground state.", "The ground state's two gaps alone don't show whether spin–orbit coupling has inverted the bands.", "Without spin–orbit coupling, the gap in r²SCAN+rVV10 of a compound of Pb, Bi or Po can be far wider than the real one, as it is in PbTe and Bi₂Te₃.", "With spin–orbit coupling a gap in r²SCAN+rVV10 is usually too narrow, unless the bands are inverted, so it needn't be nearer the real one than the gap without."], "caution": "Some of these results are doubtful; see the notes after them.", "values": {"filled_shells": {"Rb 4p": {"electrons_per_atom": 6.0, "centre_eV": -12.43, "lower_mark_eV": -12.7, "upper_mark_eV": -12.1}, "In 5s": {"electrons_per_atom": 1.2, "centre_eV": -5.19, "lower_mark_eV": -10.0, "upper_mark_eV": -4.6}, "In 5p": {"electrons_per_atom": 2.0, "centre_eV": null, "lower_mark_eV": null, "upper_mark_eV": -1.0}, "Bi 6s": {"electrons_per_atom": 1.8, "centre_eV": -9.7, "lower_mark_eV": -10.1, "upper_mark_eV": -8.3}, "Bi 6p": {"electrons_per_atom": 4.3, "centre_eV": -0.89, "lower_mark_eV": -2.6, "upper_mark_eV": -0.2}}, "shares_within_0.3_eV_of_the_valence_band_top_percent": {"Bi 6p": 91, "In 5p": 1, "the rest": 8}, "shares_within_0.3_eV_of_the_conduction_band_bottom_percent": {"Bi 6p": 24, "Bi 6s": 14, "In 5s": 6, "In 5p": 2, "the rest": 53}, "shares_of_the_highest_filled_state_percent": {"Bi 6p": 84, "In 5s": 1, "the rest": 14}, "shares_of_the_lowest_empty_state_percent": {"Bi 6s": 18, "Bi 6p": 15, "In 5s": 5, "the rest": 62}}, "structure": {"cell": {"a": 10.939, "b": 6.349, "c": 12.734, "beta": 100.92}, "sites": [["Rb", "2e", 0.0351, 0.25, 0.0765], ["Rb", "2e", 0.0546, 0.25, 0.4569], ["Rb", "2e", 0.3672, 0.25, 0.9823], ["Rb", "2e", 0.3763, 0.25, 0.3273], ["Rb", "2e", 0.4143, 0.25, 0.6332], ["Rb", "2e", 0.7427, 0.25, 0.2147], ["In", "2e", 0.8235, 0.25, 0.7203], ["Bi", "2e", 0.0858, 0.25, 0.7763], ["Bi", "2e", 0.6692, 0.25, 0.8819], ["Bi", "2e", 0.7094, 0.25, 0.4999]], "relaxed_in": "r²SCAN+rVV10", "starting_structure": "a guess, made by putting other elements into another crystal's structure, and relaxing or resizing it with learned potentials"}, "ground_state": {"method": "r²SCAN+rVV10", "program": "our DFT code", "energy_above_hull_meV_per_atom": 0, "magnetic_order": "none"}, "notes_on_the_results": {"notes": ["Part of In 5p lies far down, among the s bands, which pull its lower mark down to −9.7 eV, and can pull its centre too, which comes out at −2.85 eV, so neither is given as a value.", "The highest energy at which Rb 4p holds most of the states is −11.99 eV, and the next band begins 1.85 eV above that.", "The rest of the states lies in shells that aren't named, such as most elements' outer s, or in no orbital, as between the atoms. At the conduction-band bottom it is so large that the named shells are a poor description. Most metals' empty p shells aren't projected on, so their neighbours' counts and shares take in part of that weight."]}, "run_times": {"this_property": ["Our DFT code, r²SCAN+rVV10 single point with density of states (20 atoms, 45 k-points, 270-point k-mesh for the density of states): 3.7 min on 16 vCPUs (Intel Xeon)."]}}